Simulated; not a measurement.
{"formula": "ScInSnI6", "space_group": "P312", "property": "relaxed structure and formation energy", "method": {"name": "r²SCAN+rVV10", "program": "our DFT code"}, "notes": ["A learned potential took the relaxation's first steps, and DFT finished it. No distortion of lower symmetry was looked for, except any that an order of spins or orbitals brings, so the crystal may be unstable against one.", "The values with spin–orbit coupling rest on a further run, with no atom moved. All the others leave it out. In our tests on six compounds, our DFT code and VASP differed by 0.01 eV per atom on average in the coupling's effect on the formation energy.", "The hull is built from a list of measured and predicted phases of these elements, in the same method. Most of those were relaxed by a learned potential and then loosely by DFT, which in a few left the potential's cell as it was.", "In our tests the cohesive energies of 22 transition metals missed by 0.4 eV per atom on average, and a compound carries its elements' errors in proportion.", "Our list of phases has no other structure of this formula, so none was compared.", "The gap of a halide in r²SCAN+rVV10 is typically 25 to 35% too narrow, by our tests.", "With spin–orbit coupling a gap in r²SCAN+rVV10 is usually too narrow, so it needn't be nearer the real one than the gap without."], "values": {"formation_energy_eV_per_atom": -0.889, "energy_above_hull_meV_per_atom": 40, "cohesive_energy_eV_per_atom": 3.01, "band_gap_eV": 1.76, "gap_is_direct": false, "least_direct_gap_eV": 1.88, "density_g_per_cm3": 4.61, "volume_Å3_per_atom": 41.65, "magnetic_order": "none", "formation_energy_with_spin_orbit_eV_per_atom": -0.87, "band_gap_with_spin_orbit_eV": 1.64, "least_direct_gap_with_spin_orbit_eV": 1.75, "dimensions_of_bonding": 3, "is_polar": false, "nearest_neighbours_Å": {"Sc–I": 2.9, "Sn–I": 3.14, "In–I": 3.38}, "neighbours": {"Sc": "6 I at 2.90 Å [ScI₆ octahedron, angles 88 to 94°]", "In": "6 I at 3.38 Å [InI₆ octahedron, angles 84 to 92°]", "Sn": "6 I at 3.14 Å [SnI₆ octahedron, angles 80 to 94°]", "I": "1 Sc at 2.90 Å, 1 Sn at 3.14 Å and 1 In at 3.38 Å"}, "lowest_mixture_of_other_formulas": [{"formula": "ScI3", "space_group": "R-3", "share_of_atoms": 0.444, "formation_energy_eV_per_atom": -1.437, "structure_is_by_analogy": true}, {"formula": "SnI2", "space_group": "P3m1", "share_of_atoms": 0.333, "formation_energy_eV_per_atom": -0.523, "structure_is_by_analogy": true}, {"formula": "InI", "space_group": "Cmcm", "share_of_atoms": 0.222, "formation_energy_eV_per_atom": -0.522, "structure_is_from": "the Materials Project"}], "energy_above_that_mixture_meV_per_atom": 40}, "structure": {"cell": {"a": 7.764, "c": 7.182}, "sites": [["Sc", "1a", 0, 0, 0], ["In", "1d", "1/3", "2/3", 0.5], ["Sn", "1e", "2/3", "1/3", 0], ["I", "6l", 0.3093, 0.0162, 0.2378]], "relaxed_in": "r²SCAN+rVV10", "before_relaxation": {"source": "a calculated one from the Alexandria database", "space_group": "P312", "cell": {"a": 7.873, "c": 7.462}, "sites": [["Sc", "1a", 0, 0, 0], ["In", "1d", "1/3", "2/3", 0.5], ["Sn", "1e", "2/3", "1/3", 0], ["I", "6l", 0.3072, 0.0151, 0.2291]]}}, "notes_on_the_results": {"notes": ["Through its 6 I, Sc shares edges with 3 Sn, and corners with 6 In. Through its 6 I, In shares corners with 6 Sc and 6 Sn. Through its 6 I, Sn shares edges with 3 Sc, and corners with 6 In.", "The formation energy is relative to hcp Sc (ferromagnetic in r²SCAN+rVV10, unlike the real metal; the moments lower that metal by about 40 meV per Sc atom), fcc In, grey Sn and solid I₂.", "No moments survive from a start with parallel spins.", "The band gap is indirect, from Γ to a point near k = (0.49, −0.24, 0.39). The least direct gap lies at a point near k = (0, 0, 0.2). Here k is in the reciprocal axes of the conventional cell."], "on_the_method": {"known_error": "On compounds with a large volume per atom in our tests, it missed measured formation enthalpies by 0.06 eV per atom and volumes by 1.7% on average. Its competing phases and elements may have used any of our builds. Put on one zero, their energies agreed within 0.13 meV per atom in nine of ten, but about one magnetic run in fifty ended in another state."}}, "run_times": {"relaxation_and_ground_state": ["The learned potential PET-MAD, first guess at the structure, which DFT may not use (9 atoms): 16 s on 4 vCPUs (AMD EPYC).", "Our DFT code, r²SCAN+rVV10 single point, 2 runs (9 atoms, 3×3×3 k-mesh): 15 s and 21 s (spin-polarised) on 4 vCPUs (Intel Xeon).", "Our DFT code, r²SCAN+rVV10 relaxation (9 atoms, 3×3×3 k-mesh, 6 steps): 42 s on 4 vCPUs (Intel Xeon).", "Our DFT code, r²SCAN+rVV10 relaxation (9 atoms, 150 k-points, 2 steps): 14 s on 16 vCPUs (Intel Xeon).", "Our DFT code, r²SCAN+rVV10 single point with band energies, 4 runs (9 atoms, 36 k-points): from 10 s (bands at 6 k-points) to 45 s (bands at 39 k-points) on 4 vCPUs (Intel Xeon), summing to 2.1 min.", "Our DFT code, r²SCAN+rVV10+SOC single point with band energies, 2 runs (9 atoms, 3×3×3 k-mesh): 19 s (with a search for the band edges over many further k-points) and 21 s (bands at 11 k-points) on 16 vCPUs (Intel Xeon).", "Together these used 29 vCPU-minutes."]}}